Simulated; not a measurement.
{"formula": "Ca3Y3AgS8", "space_group": "R-3m", "property": "refractive index and optical absorption", "method": {"name": "r²SCAN by independent particles, moved to HSE06's gap, without excitons, local fields, phonons or spin–orbit coupling", "program": "dft", "known_error": "In our tests on 54 crystals with direct gaps over 1.2 eV, it missed the refractive index measured below the gap by 3% on average, while Abbe numbers were about a quarter too high, and absorption near the edge was often only half the measured."}, "notes": ["The onsets share the error of HSE06's gap. In our tests on 80 compounds of Cu or Ag, HSE06 missed the measured gap by 0.35 eV on average, and was usually too narrow.", "Coordinates of k are in the reciprocal axes of the conventional cell.", "The remaining notes are on the crystal's structure and ground state.", "r²SCAN puts Cu's and Ag's filled d levels too high, so such a compound's gap is typically 0.6 to 1.1 eV too narrow, and can close."], "caution": "Some of these results are doubtful; see the notes after them.", "structure": {"cell": {"a": 7.891, "c": 19.475}, "sites": [["Ag", "3a", 0, 0, 0], ["Ca", "9d", 0.5, 0, 0.5], ["Y", "9e", 0.5, 0, 0], ["S", "6c", 0, 0, 0.2522], ["S", "18h", 0.1624, 0.8376, 0.5864]], "relaxed_in": "r²SCAN", "starting_structure": "a calculated one from the Alexandria database"}, "values": {"refractive_index_at_long_wavelengths": 2.35, "electronic_permittivity": 5.51, "refractive_index_at_589_nm": 2.48, "refractive_index_at_589_nm_by_polarisation": {"across c": 2.5, "along c": 2.44}, "birefringence_at_long_wavelengths": 0.053, "birefringence_at_589_nm": 0.064, "abbe_number": null, "onset_of_direct_absorption_at_1_per_μm_eV": 2.81, "onset_above_band_gap_eV": 1.71, "onset_of_direct_absorption_at_10_per_μm_eV": 3.36, "direct_absorption_at_589_nm_per_μm": 0.49, "efficiency_of_an_ideal_solar_cell_0.5_μm_thick_by_direct_absorption_percent": 9.9}, "ground_state": {"method": "r²SCAN", "program": "dft", "energy_above_hull_meV_per_atom": 98, "magnetic_order": "none"}, "notes_on_the_results": {"notes": ["Every transition is moved up by 0.67 eV, which makes the least direct gap 1.29 eV, as in HSE06. The band gap in HSE06 is 1.10 eV, and without phonons nothing is absorbed between the two.", "The transition across r²SCAN's least direct gap, at the zone-boundary point k = (0, 0.5, 1), is forbidden or nearly so: its Kane energy 2|p|²/m is under 0.01 eV. No transition at that point up to 3.0 eV higher has a mean Kane energy of 1 eV.", "Direct absorption that is under 1 per μm, but can still matter in a thick piece, begins at the least direct gap of 1.29 eV.", "Some polarisation reaches 1 per μm at 2.48 eV, and at 3.18 eV all of them do, a spread of 0.70 eV. By axis, it is first reached at 2.48 eV across c and 3.18 eV along c.", "Up to 8 eV, the mean ε₂, smoothed by 0.1 eV, has peaks of 4.9 at 4.1 eV, 7.0 at 5.1 eV and 7.8 at 7.0 eV.", "Light of 589 nm lies above the direct gap, so the index there is the real part of a complex one, which we haven't tested and which can change fast with the wavelength. The mean index rises by 0.1162 from 656 to 486 nm, for an Abbe number of 12.8, which doesn't count, since the crystal absorbs at or near those wavelengths.", "Sunlight (AM1.5G) offers 44.2 mA/cm² above the band gap of 1.10 eV, of which a film 500 nm thick on a mirror, with no reflection at its front, absorbs 13.9 by direct transitions. With only the radiative loss of a perfect absorber with that gap, a film's efficiency would be 9.9%. That is as uncertain as the absorption near the edge.", "The shift exceeds the gap that it corrects, so the strength of the absorption near the edge is uncertain."]}, "run_times": {"this_property": ["HSE06 single point with band energies (15 atoms, 50 k-points, bands at 2 k-points): 37 s on 16 vCPUs (AMD EPYC).", "r²SCAN single point with independent-particle optics (15 atoms, 98 k-points, 160 bands, k·p interpolation between the k-points): 76 s on 4 vCPUs (AMD EPYC).", "r²SCAN single point with independent-particle optics (15 atoms, 98 k-points, 1 k-point for the optics, 53 empty bands): 24 s on 4 vCPUs (AMD EPYC).", "Together these used 17 vCPU-minutes."]}}